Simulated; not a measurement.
{"formula": "C18H12Br2MnN6", "space_group": "P-1", "property": "relaxed structure and formation energy", "method": {"name": "r²SCAN+rVV10", "program": "dft", "known_error": "On molecular and organic crystals with hydrogen in our tests, none with a Hubbard U, it put 14 formation energies 0.1 eV per atom below their measured enthalpies, and made volumes 5% too small, on average. Its competing phases and elements may have used any of our builds. Put on one zero, their energies agreed within 0.13 meV per atom in nine of ten, but about one magnetic run in fifty ended in another state."}, "notes": ["DFT took every step of the relaxation. No distortion of lower symmetry was looked for, except any that an order of spins or orbitals brings, so the crystal may be unstable against one.", "The hull is built from a list of measured and predicted phases of these elements, in the same method. Most of those were relaxed by a learned potential and then loosely by DFT, which in a few left the potential's cell as it was.", "In our tests the cohesive energies of 22 transition metals missed by 0.4 eV per atom on average, and a compound carries its elements' errors in proportion.", "The formation energy leaves out zero-point energy, which matters with so much hydrogen.", "The cohesive energy is relative to free atoms, and not to free molecules.", "An organic compound can lie far above the hull and still keep, since its bonds change only over high barriers.", "The groups are judged by their atoms' distances, and leave out bonds to metals.", "A label such as C1 counts that element's sites, in the structure's order.", "Our list of phases has no other structure of this formula, so none was compared.", "Without a U, the gap in r²SCAN+rVV10 of a compound with moments on an open d shell can be several times too narrow.", "r²SCAN+rVV10 can choose the wrong magnetic order, or give one to a crystal that really has none."], "values": {"formation_energy_eV_per_atom": -0.058, "energy_above_hull_meV_per_atom": 218, "cohesive_energy_eV_per_atom": 5.24, "band_gap_eV": 1.23, "gap_is_direct": false, "least_direct_gap_eV": 1.25, "density_g_per_cm3": 1.96, "volume_Å3_per_atom": 11.47, "magnetic_order": "antiferromagnetic", "kind_of_order_is_decided_in_this_method": true, "net_moment_μB_per_formula_unit": 0.0, "covalent_groups_of_non_metals_per_formula_unit": {"C18H12N6": 1}, "dimensions_of_bonding": 0, "is_polar": false, "nearest_neighbours_Å": {"C–H": 1.08, "C–N": 1.32, "Mn–N": 2.14, "Mn–Br": 2.47}, "neighbours": {"Mn": "3 N (1 at 2.14, 1 at 2.28 and 1 at 2.30 Å) and 2 Br at 2.47 and 2.48 Å [distorted MnN₃Br₂ square pyramid]", "C1, C10 and C18": "1 N at 1.34 to 1.35 Å and 2 C at 1.38 to 1.48 Å", "C2, C5, C6, C7, C8, C12, C13, C16 and C17": "1 H at 1.08 to 1.09 Å and 2 C at 1.38 to 1.40 Å (C–C–C 118 to 120°)", "C3, C11 and C15": "1 H at 1.09 Å, 1 N at 1.33 Å and 1 C at 1.39 Å (N–C–C 122 to 124°)", "C4, C9 and C14": "2 N at 1.32 to 1.34 Å and 1 C at 1.47 to 1.48 Å", "N1, N2 and N3": "2 C at 1.33 to 1.35 Å (116 to 118° apart) and 1 Mn at 2.14 to 2.30 Å", "N4, N5 and N6": "2 C at 1.32 to 1.34 Å (115 to 117° apart)", "H1, H2, H3, H4, H5, H6, H7, H8, H9, H10, H11 and H12": "1 C at 1.08 to 1.09 Å", "Br1 and Br2": "1 Mn at 2.47 to 2.48 Å"}, "lowest_mixture_of_other_formulas": [{"formula": "C", "share_of_atoms": 0.423}, {"formula": "Mn(NH3)2Br2", "space_group": "C2/m", "share_of_atoms": 0.282, "formation_energy_eV_per_atom": -0.691, "structure_is_by_analogy": true}, {"formula": "C3H6N6", "space_group": "P2_1/c", "share_of_atoms": 0.192, "formation_energy_eV_per_atom": -0.23}, {"formula": "NH3", "space_group": "P2_13", "share_of_atoms": 0.103, "formation_energy_eV_per_atom": -0.365, "structure_is_from": "the Materials Project"}], "energy_above_that_mixture_meV_per_atom": 218}, "structure": {"cell": {"a": 8.572, "b": 10.192, "c": 10.961, "alpha": 108.8, "beta": 97.52, "gamma": 92.87}, "sites": [["Mn", "2i", 0.1013, 0.0965, 0.3486], ["C", "2i", 0.0402, 0.7776, 0.195], ["C", "2i", 0.0582, 0.6377, 0.1381], ["C", "2i", 0.1024, 0.6532, 0.5034], ["C", "2i", 0.1122, 0.1658, 0.8234], ["C", "2i", 0.2055, 0.5909, 0.1592], ["C", "2i", 0.2177, 0.7577, 0.9146], ["C", "2i", 0.2185, 0.6197, 0.8381], ["C", "2i", 0.236, 0.5832, 0.4767], ["C", "2i", 0.2517, 0.9811, 0.7513], ["C", "2i", 0.2526, 0.8415, 0.6567], ["C", "2i", 0.2995, 0.8254, 0.2944], ["C", "2i", 0.3276, 0.6871, 0.2387], ["C", "2i", 0.3544, 0.8248, 0.9984], ["C", "2i", 0.3691, 0.1785, 0.9052], ["C", "2i", 0.3565, 0.5548, 0.8484], ["C", "2i", 0.3829, 0.6497, 0.5428], ["C", "2i", 0.392, 0.781, 0.6352], ["C", "2i", 0.4869, 0.7506, 0.0021], ["N", "2i", 0.1115, 0.0316, 0.7531], ["N", "2i", 0.1096, 0.78, 0.5913], ["N", "2i", 0.1589, 0.8709, 0.273], ["N", "2i", 0.2376, 0.2442, 0.9016], ["N", "2i", 0.3831, 0.0495, 0.8263], ["N", "2i", 0.4893, 0.6179, 0.9276], ["H", "2i", -0.0149, 0.608, 0.4522], ["H", "2i", 0.0441, 0.4303, 0.9206], ["H", "2i", 0.1119, 0.811, 0.9093], ["H", "2i", 0.114, 0.5631, 0.7712], ["H", "2i", 0.2268, 0.4828, 0.1151], ["H", "2i", 0.2241, 0.4802, 0.4037], ["H", "2i", 0.3592, 0.9321, 0.0609], ["H", "2i", 0.358, 0.4465, 0.7896], ["H", "2i", 0.3929, 0.9022, 0.3582], ["H", "2i", 0.4444, 0.6565, 0.2597], ["H", "2i", 0.4912, 0.6029, 0.5222], ["H", "2i", 0.504, 0.8352, 0.6901], ["Br", "2i", 0.1992, 0.2009, 0.1944], ["Br", "2i", 0.2793, 0.1906, 0.5599]], "relaxed_in": "r²SCAN+rVV10", "before_relaxation": {"source": "a measured one from the Crystallography Open Database", "space_group": "P-1", "cell": {"a": 8.71, "b": 10.498, "c": 11.213, "alpha": 110.09, "beta": 98.47, "gamma": 91.82}, "sites": [["Mn", "2i", 0.1019, 0.0991, 0.351], ["C", "2i", 0.0412, 0.7819, 0.197], ["C", "2i", 0.0601, 0.6439, 0.1409], ["C", "2i", 0.1096, 0.6525, 0.5076], ["C", "2i", 0.1108, 0.1632, 0.8226], ["C", "2i", 0.2049, 0.5973, 0.1651], ["C", "2i", 0.2231, 0.7486, 0.9158], ["C", "2i", 0.2267, 0.6134, 0.8423], ["C", "2i", 0.2411, 0.584, 0.4876], ["C", "2i", 0.251, 0.9798, 0.7556], ["C", "2i", 0.253, 0.8394, 0.6626], ["C", "2i", 0.2969, 0.8277, 0.2984], ["C", "2i", 0.3253, 0.6917, 0.2461], ["C", "2i", 0.3568, 0.8194, 0.9985], ["C", "2i", 0.3655, 0.1771, 0.9077], ["C", "2i", 0.3645, 0.553, 0.855], ["C", "2i", 0.3832, 0.647, 0.5587], ["C", "2i", 0.3906, 0.7773, 0.648], ["C", "2i", 0.4902, 0.7492, 0.0026], ["N", "2i", 0.1107, 0.0303, 0.7536], ["N", "2i", 0.1125, 0.7798, 0.5941], ["N", "2i", 0.1578, 0.8741, 0.2753], ["N", "2i", 0.235, 0.2407, 0.9019], ["N", "2i", 0.3797, 0.0478, 0.8299], ["N", "2i", 0.4965, 0.6182, 0.9317], ["H", "2i", 0.0122, 0.6081, 0.4583], ["H", "2i", 0.0249, 0.4176, 0.9132], ["H", "2i", 0.1301, 0.7926, 0.9098], ["H", "2i", 0.137, 0.5629, 0.7844], ["H", "2i", 0.2213, 0.5039, 0.1274], ["H", "2i", 0.2339, 0.4946, 0.4256], ["H", "2i", 0.3579, 0.9126, 0.0505], ["H", "2i", 0.365, 0.4591, 0.806], ["H", "2i", 0.3801, 0.891, 0.3533], ["H", "2i", 0.4256, 0.6635, 0.2654], ["H", "2i", 0.4753, 0.6014, 0.5464], ["H", "2i", 0.4872, 0.8229, 0.698], ["Br", "2i", 0.1926, 0.1984, 0.198], ["Br", "2i", 0.2738, 0.1888, 0.5652]]}}, "measured": ["Measured at 200 K: a = 8.710 Å, b = 10.498 Å, c = 11.213 Å, α = 110.09°, β = 98.47° and γ = 91.82° (Ha, Acta Crystallographica E, 2011; COD 2233058). The relaxed volume is 5.7% smaller. In the measured cell, the relaxed fractional coordinates put every atom but H within 0.19 Å of its measured place, and every H within 0.33 Å. A measured place of H is often rough, above all where it was found with X-rays, which hardly see H and put it too near the atom that it is bonded to."], "notes_on_the_results": {"notes": ["Its volume ends 6% smaller than in the measured structure from which it began. The calculation leaves out thermal and zero-point expansion.", "The strongest bonds, judged by their lengths, form separate MnC₁₈N₆H₁₂Br₂ groups, and the shortest contact between those is H–H at 2.01 Å. Between atoms other than H it is C–C at 3.25 Å.", "Started from a learned potential's guess instead, DFT ends with 78 of the 78 atoms over 0.15 Å from the places that are given, by up to 0.93 Å for H, in a cell that is strained by up to 9%, and with other spins. That is 1042 meV higher for all 78 atoms together, or 13 meV per atom.", "The formation energy is relative to antiferromagnetic δ-Mn (lower in r²SCAN+rVV10 than its usual form), graphite, N₂ molecules, H₂ molecules and solid Br₂.", "The band gap is indirect, from the zone-boundary point k = (0.5, 0, 0) to the zone-boundary point k = (0, 0, 0.5). The least direct gap lies at Γ. Here k is in the reciprocal axes of the conventional cell."]}, "run_times": {"relaxation_and_ground_state": ["The learned potential PET-OMat, first guess at the structure, which DFT may not use (78 atoms): 66 s on 4 vCPUs (AMD EPYC).", "r²SCAN+rVV10 single point, 46 runs: from 12 s (78 atoms, 18 k-points, spin-polarised, light settings) to 2.5 min (78 atoms, 64 k-points, spin-polarised) on 16 vCPUs, summing to 39 min.", "r²SCAN+rVV10 relaxation, 8 runs (78 atoms, spin-polarised): from 46 s (30 k-points, 2 steps) to 3.5 min (48 k-points, 6 steps) on 16 vCPUs (Intel Xeon), summing to 16 min.", "r²SCAN+rVV10 single point with band energies, 2 runs (78 atoms, 48 k-points, spin-polarised): 2.6 min (bands at 60 k-points) and 3.6 min (bands at 77 k-points) on 16 vCPUs (Intel Xeon).", "Together these used 16 vCPU-hours."]}}